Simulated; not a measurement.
{"formula": "InSb2Se4Br", "space_group": "C2/m", "property": "relaxed structure and ground state", "method": {"name": "vdW-DF-cx", "program": "VASP 6.6.1", "in_general": "The crystal is relaxed with density functional theory in VASP, a plane-wave PAW code, using vdW-DF-cx, a nonlocal van der Waals functional, with spin. DFT starts from a learned potential's guess (PET-MAD or PET-OMat) where that lies near the starting structure, and from the starting structure too where the guess goes far. A few collinear magnetic orders are tried wherever a moment survives, and the relaxation keeps the starting symmetry unless such an order lowers it. All this is at 0 K, for perfectly ordered crystals, without zero-point energy, spin–orbit coupling or a Hubbard U. VASP gives the energies, forces and stresses, and our own optimiser moves the atoms and the cell, with the stress corrected for the finite cutoff."}, "values": {"volume_Å3_per_atom": 27.05, "density_g_per_cm3": 5.79, "formation_energy_eV_per_atom": -0.416, "band_gap_eV": 0.93, "least_direct_gap_eV": 1.02, "magnetic_order": "none"}, "structure": {"cell": {"a": 20.733, "b": 4.008, "c": 11.869, "beta": 118.65}, "sites": [["In", "4i", 0.1616, 0, 0.4348], ["Sb", "4i", 0.2046, 0, 0.0985], ["Sb", "4i", 0.451, 0, 0.224], ["Se", "4i", 0.0369, 0, 0.2086], ["Se", "4i", 0.1777, 0, 0.856], ["Se", "4i", 0.2853, 0, 0.6579], ["Se", "4i", 0.4017, 0, 0.9726], ["Br", "4i", 0.3982, 0, 0.469]], "relaxed_in": "vdW-DF-cx", "starting_structure": "a measured one from the Crystallography Open Database", "before_relaxation": {"space_group": "C2/m", "cell": {"a": 20.772, "b": 4.002, "c": 11.939, "beta": 118.14}, "sites": [["In", "4i", 0.1627, 0, 0.44], ["Sb", "4i", 0.2023, 0, 0.092], ["Sb", "4i", 0.4529, 0, 0.2226], ["Se", "4i", 0.0384, 0, 0.2147], ["Se", "4i", 0.1798, 0, 0.859], ["Se", "4i", 0.2879, 0, 0.6554], ["Se", "4i", 0.4028, 0, 0.9772], ["Br", "4i", 0.3956, 0, 0.4654]]}}, "measured": ["Measured at an unlisted temperature: a = 20.772 Å, b = 4.002 Å, c = 11.939 Å and β = 118.14° (Wang and Hwu, Chemistry of Materials, 2007; COD 4001461). The relaxed volume is 1.1% smaller. In the measured cell, the relaxed fractional coordinates put every atom within 0.08 Å of its measured place."], "notes_on_the_results": {"notes": ["Relaxed InSb₂Se₄Br: space group C2/m, 16 atoms in the primitive cell, 27.05 Å³ per atom, 5.79 g/cm³", "Neighbours: In has 4 Se (1 at 2.66, 1 at 2.69 and 2 at 2.76 Å) and 2 Br at 2.87 Å [InSe₄Br₂ octahedron]. Sb1 has 7 Se (5 at 2.66 to 3.00 and 2 at 3.44 Å). Sb2 has 5 Se (1 at 2.65, 2 at 2.74 and 2 at 3.10 Å) and 2 Br at 3.48 and 3.56 Å. Se1 has 1 In at 2.69 Å and 2 Sb at 2.74 Å. Se2 has 5 Sb (1 at 2.66, 2 at 3.00 and 2 at 3.10 Å). Se3 has 3 In (1 at 2.66 and 2 at 2.76 Å) and 2 Sb at 3.44 Å. Se4 has 3 Sb (1 at 2.65 and 2 at 2.79 Å). Br has 2 In at 2.87 Å (89° apart) and 2 Sb at 3.48 and 3.56 Å. The shortest In–In distance is 3.79 Å.", "The strongest bonds, judged by their lengths, form layers, and the shortest contact between those is Se–Se at 3.34 Å.", "Formation energy: −0.416 eV per atom, from tetragonal In (space group I4/mmm), rhombohedral Sb (space group R-3m), trigonal Se (space group P3_121) and solid Br₂ (space group Cmce).", "Magnetism: no moments survive from a start with parallel spins.", "Band gap (vdW-DF-cx): 0.93 eV, indirect, from a point near k = (0.42, 0, 0.11) to a point near k = (0.6, 0, −0.5). At their nearest, the two edges' k-points lie 0.27 Å⁻¹ apart. The least direct gap is 1.02 eV, at a point near k = (0.52, 0, −0.53). Here k is in the reciprocal axes of the conventional cell."]}, "run_times": {"this_calculation": ["VASP, vdW-DF-cx single point (16 atoms, 15 k-points, spin-polarised, light settings): 96 s on 32 vCPUs (Intel Xeon).", "The learned potential PET-OMat, finite-difference Hessian to precondition DFT's relaxation, 2 runs (16 atoms): 10 to 12 s each on 4 vCPUs (AMD EPYC).", "VASP, vdW-DF-cx relaxation, 2 runs (16 atoms): 5.4 min (60 k-points, 3 steps) and 9.0 min (15 k-points, 8 steps) on 32 vCPUs.", "VASP, vdW-DF-cx single point with band energies (16 atoms, 24 k-points, bands at 163 k-points): 9.2 min on 32 vCPUs (Intel Xeon).", "Together these used 13 vCPU-hours."]}}